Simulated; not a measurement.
{"formula": "Hf8C3N2", "space_group": "C2/m", "property": "relaxed structure and formation energy", "method": {"name": "r²SCAN", "program": "dft", "known_error": "On alloys and other crystals with few anions or none in our tests, it missed measured formation enthalpies by 0.05 eV per atom and volumes by 1.5% on average. Its competing phases and elements may have used any of our builds. Put on one zero, their energies agreed within 0.13 meV per atom in nine of ten, but about one magnetic run in fifty ended in another state."}, "notes": ["A learned potential took the relaxation's first steps, and DFT finished it. No distortion of lower symmetry was looked for, except any that an order of spins or orbitals brings, so the crystal may be unstable against one.", "The values with spin–orbit coupling rest on a further run, with no atom moved. All the others leave it out.", "The hull is built from a list of measured and predicted phases of these elements, in the same method. Most of those were relaxed by a learned potential and then loosely by DFT, which in a few left the potential's cell as it was.", "In our tests the cohesive energies of 22 transition metals missed by 0.4 eV per atom on average, and a compound carries its elements' errors in proportion.", "The states at the Fermi level are averaged over about 0.1 eV.", "A label such as Hf1 counts that element's sites, in the structure's order.", "The formation energy is relative to hcp Hf, graphite and N₂ molecules.", "Our list of phases has no other structure of this formula, so none was compared."], "values": {"formation_energy_eV_per_atom": -1.146, "energy_above_hull_meV_per_atom": 19, "cohesive_energy_eV_per_atom": 7.56, "band_gap_eV": 0.0, "states_at_fermi_level_per_eV_per_atom": 0.37, "unenhanced_sommerfeld_coefficient_mJ_per_K2_per_mol_of_atoms": 0.87, "density_g_per_cm3": 12.86, "volume_Å3_per_atom": 14.82, "magnetic_order": "none", "formation_energy_with_spin_orbit_eV_per_atom": -1.148, "band_gap_with_spin_orbit_eV": 0.0, "states_at_fermi_level_with_spin_orbit_per_eV_per_atom": 0.38, "dimensions_of_bonding": 3, "is_polar": false, "nearest_neighbours_Å": {"Hf–N": 2.23, "Hf–C": 2.24}, "neighbours": {"Hf1": "3 C (2 at 2.26 and 1 at 2.31 Å), 1 N at 2.31 Å and 12 Hf at 3.16 to 3.32 Å", "Hf2": "1 N at 2.23 Å, 2 C at 2.24 Å and 12 Hf at 3.12 to 3.41 Å", "Hf3": "2 N at 2.23 and 2.30 Å, 2 C at 2.25 and 2.28 Å and 12 Hf at 3.14 to 3.41 Å", "C1": "6 Hf (4 at 2.28 and 2 at 2.31 Å)", "C2": "6 Hf (2 at 2.24, 2 at 2.25 and 2 at 2.26 Å)", "N": "6 Hf (3 at 2.23, 2 at 2.30 and 1 at 2.31 Å)"}, "lowest_mixture_of_other_formulas": [{"formula": "Hf3C2N", "space_group": "Immm", "share_of_atoms": 0.385, "formation_energy_eV_per_atom": -1.428, "structure_is_from": "Alexandria"}, {"formula": "Hf3N", "space_group": "P6_322", "share_of_atoms": 0.359, "formation_energy_eV_per_atom": -1.051, "structure_is_from": "Alexandria"}, {"formula": "Hf3C2", "space_group": "Fddd", "share_of_atoms": 0.256, "formation_energy_eV_per_atom": -0.929, "structure_is_from": "Alexandria"}], "energy_above_that_mixture_meV_per_atom": 19}, "structure": {"cell": {"a": 11.225, "b": 6.47, "c": 5.648, "beta": 110.08}, "sites": [["Hf", "4i", 0.1223, 0, 0.7447], ["Hf", "4i", 0.3753, 0, 0.2664], ["Hf", "8j", 0.1241, 0.244, 0.2617], ["C", "2a", 0, 0, 0], ["C", "4h", 0, 0.2505, 0.5], ["N", "4i", 0.2496, 0, 0.4987]], "relaxed_in": "r²SCAN", "before_relaxation": {"source": "a calculated one from the Alexandria database", "space_group": "C2/m", "cell": {"a": 11.254, "b": 6.49, "c": 5.658, "beta": 109.92}, "sites": [["Hf", "4i", 0.1219, 0, 0.7439], ["Hf", "4i", 0.3754, 0, 0.2671], ["Hf", "8j", 0.1243, 0.2436, 0.2608], ["C", "2a", 0, 0, 0], ["C", "4h", 0, 0.2508, 0.5], ["N", "4i", 0.2499, 0, 0.5]]}}, "notes_on_the_results": {"notes": ["Through its 3 C and 1 N, Hf1 shares edges with 5 Hf, and corners with 10 Hf (Hf–C/N–Hf 92 to 180°). Through its 2 C and 1 N, Hf2 shares edges with 3 Hf, and corners with 9 Hf (Hf–N/C–Hf 92 to 179°). Through its 2 C and 2 N, Hf3 shares edges with 5 Hf, and corners with 10 Hf (Hf–N/C–Hf 92 to 180°).", "The relaxed crystal is itself among the listed phases, one from Alexandria.", "No lower state came from starting with parallel spins."]}, "run_times": {"relaxation_and_ground_state": ["The learned potential PET-MAD, first guess at the structure, which DFT may not use (13 atoms): 16 s on 4 vCPUs (AMD EPYC).", "r²SCAN single point, 5 runs (13 atoms): from 16 s (180 k-points, light settings) to 71 s (480 k-points) on 4 vCPUs, summing to 3.5 min.", "r²SCAN relaxation (13 atoms, 216 k-points, 5 steps): 84 s on 4 vCPUs (Intel Xeon Platinum 8259CL).", "r²SCAN single point with band energies (13 atoms, 216 k-points, bands at 297 k-points): 3 s on one H100 GPU.", "r²SCAN single point with density of states (13 atoms, 100 k-points, 800-point k-mesh for the density of states): 11 s on 16 vCPUs (AMD EPYC).", "r²SCAN+SOC single point with density of states (13 atoms, 100 k-points, 800-point k-mesh for the density of states): 77 s on 16 vCPUs (AMD EPYC).", "Together these used 44 vCPU-minutes and 3 s of an H100."]}}